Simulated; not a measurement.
{"formula": "V4O7", "space_group": "P-1", "property": "relaxed structure and ground state", "method": {"name": "r²SCAN", "program": "VASP 6.6.1", "in_general": "The crystal is relaxed with density functional theory in VASP, a plane-wave PAW code, using r²SCAN, a meta-GGA functional, with spin. DFT starts from a learned potential's guess (PET-MAD or PET-OMat) where that lies near the starting structure, and from the starting structure too where the guess goes far. A few collinear magnetic orders are tried wherever a moment survives, and the relaxation keeps the starting symmetry unless such an order lowers it. All this is at 0 K, for perfectly ordered crystals, without zero-point energy, spin–orbit coupling, a Hubbard U or long-range dispersion forces. VASP gives the energies, forces and stresses, and our own optimiser moves the atoms and the cell, with the stress corrected for the finite cutoff.", "caveats": ["The ground state's runs didn't search the filling of the open d or f shell, so a state of lower energy, perhaps with a gap, may have been missed."]}, "structure": {"cell": {"a": 5.544, "b": 6.768, "c": 6.973, "alpha": 64.39, "beta": 70.28, "gamma": 75.16}, "sites": [["V", "2i", 0.1917, 0.0968, 0.2555], ["V", "2i", 0.1849, 0.0932, 0.7587], ["V", "2i", 0.2819, 0.626, 0.5871], ["V", "2i", 0.2852, 0.6231, 0.085], ["O", "2i", 0.0247, 0.1719, 0.0204], ["O", "2i", 0.0828, 0.387, 0.2574], ["O", "2i", 0.1739, 0.7761, 0.2976], ["O", "2i", 0.204, 0.9456, 0.5649], ["O", "2i", 0.3535, 0.3321, 0.592], ["O", "2i", 0.402, 0.5328, 0.8385], ["O", "2i", 0.4749, 0.8952, 0.8625]], "relaxed_in": "r²SCAN", "starting_structure": "a measured one from the Crystallography Open Database", "before_relaxation": {"space_group": "P-1", "cell": {"a": 5.514, "b": 6.797, "c": 7.004, "alpha": 63.97, "beta": 70.7, "gamma": 75.46}, "sites": [["V", "2i", 0.1816, 0.0997, 0.2593], ["V", "2i", 0.1856, 0.104, 0.7573], ["V", "2i", 0.2655, 0.6385, 0.5852], ["V", "2i", 0.296, 0.6242, 0.0789], ["O", "2i", 0.0247, 0.1714, 0.0194], ["O", "2i", 0.092, 0.4056, 0.254], ["O", "2i", 0.1695, 0.7746, 0.2974], ["O", "2i", 0.2045, 0.95, 0.5675], ["O", "2i", 0.3571, 0.328, 0.5918], ["O", "2i", 0.3945, 0.5276, 0.8405], ["O", "2i", 0.4582, 0.8896, 0.8714]]}}, "values": {"volume_Å3_per_atom": 10.01, "density_g_per_cm3": 4.76, "formation_energy_eV_per_atom": -2.692, "cohesive_energy_eV_per_atom": 6.17, "band_gap_eV": 0.0, "magnetic_order": "ferromagnetic", "net_spin_moment_μB_per_formula_unit": 6.0, "largest_atomic_spin_moment_μB": 1.28}, "measured": ["Measured at an unlisted temperature: a = 5.514 Å, b = 6.797 Å, c = 7.004 Å, α = 63.97°, β = 70.70° and γ = 75.46° (Marezio et al., Journal of Solid State Chemistry 6, 419, 1973; COD 1528718). The relaxed volume is 0.3% smaller. In the measured cell, the relaxed fractional coordinates put every atom within 0.14 Å of its measured place."], "notes_on_the_results": {"notes": ["Relaxed V₄O₇: space group P-1, 22 atoms in the primitive cell, 10.01 Å³ per atom, 4.76 g/cm³", "Neighbours: V1, V2, V3 and V4 have 6 O at 1.76 to 2.15 Å [VO₆ octahedron, uneven bonds, angles 76 to 108°]. O1 and O4 have 4 V at 1.96 to 2.15 Å. O2, O5, O6 and O7 have 3 V at 1.76 to 2.08 Å. O3 has 4 V (1 at 2.01, 2 at 2.05 and 1 at 2.09 Å). The shortest V–V distance is 2.76 Å.", "Formation energy: −2.692 eV per atom, from bcc V (space group Im-3m) and O₂ molecules.", "Magnetism: ferromagnetic, with a net moment of 6.00 μB per formula unit (μ₀M = 0.635 T). The moments within atomic spheres, whose radii are about 0.4 of each atom's shortest bond and so grow with it, are V1 0.98, V2 1.19, V3 1.28, V4 1.25, O2 −0.08, O5 −0.10, O6 −0.10, O7 −0.09 μB.", "This is the lowest state found from 27 collinear starts. On the structure relaxed from parallel spins, rougher runs with fewer k-points give the states these energies in meV per V, by the share of pairs that are opposed: parallel, 0; none of V4–V4 at 2.76 Å, all of V1–V2 at 2.77 Å, none of V3–V3 at 2.82 Å, none of V1–V3 at 2.99 Å, none of V2–V4 at 3.00 Å, all of V1–V2 at 3.35 Å, none of V3–V4 at 3.48 Å and none of V2–V3 at 3.50 Å, +33; none of V4–V4 at 2.76 Å, none of V1–V2 at 2.77 Å, all of V3–V3 at 2.82 Å, none of V1–V3 at 2.99 Å, none of V2–V4 at 3.00 Å, none of V1–V2 at 3.35 Å, none of V3–V4 at 3.48 Å and all of V2–V3 at 3.50 Å, +34; all of V4–V4 at 2.76 Å, none of V1–V2 at 2.77 Å, none of V3–V3 at 2.82 Å, none of V1–V3 at 2.99 Å, none of V2–V4 at 3.00 Å, none of V1–V2 at 3.35 Å, half of V3–V4 at 3.48 Å and none of V2–V3 at 3.50 Å, +48. With each relaxed and with the full k-points, the best other state of short period lies 26 meV per V higher. An order that turns over less often, as with two layers up and two down, or unevenly, as with one spin in four, lies closer to parallel spins, at +21 meV per V with the full k-points, but isn't counted as the best other state. The list leaves out further states, from +44 up.", "Band gap (r²SCAN): none, so it is a metal. The density of states at the Fermi level, averaged over about 0.1 eV, is 0.32 per eV per atom. Its spin polarisation is 100%, in favour of the majority spin. It is a half-metal: the minority spin has a gap of 3.59 eV, with the Fermi level 2.76 eV above the gap's lower edge."]}, "run_times": {"this_calculation": ["The learned potential PET-OMat, first guess at the structure, which DFT may not use (22 atoms): 8 s on 4 vCPUs (Intel Xeon).", "VASP, r²SCAN single point, 28 runs (light settings): from 5.7 min (22 atoms, 64 k-points) to 42 min (44 atoms, 32 k-points, spin-polarised) on 16 vCPUs, summing to 8.1 h.", "VASP, r²SCAN single point, 5 runs (spin-polarised): from 24 min (22 atoms, 252 k-points) to 2.7 h (44 atoms, 144 k-points) on 32 vCPUs, summing to 7.0 h.", "The learned potential PET-OMat, finite-difference Hessian to precondition DFT's relaxation, 6 runs: from 14 s (22 atoms) to 21 s (44 atoms) on 4 vCPUs, summing to 1.8 min.", "VASP, r²SCAN relaxation, 6 runs (spin-polarised): from 75 min (22 atoms, 100 k-points, 9 steps) to 5.2 h (44 atoms, 50 k-points, 10 steps) on 32 vCPUs, summing to 16 h.", "VASP, r²SCAN single point with band energies (22 atoms, 288 k-points, bands at 404 k-points, spin-polarised): 1.9 h on 32 vCPUs (AMD EPYC).", "Together these used 933 vCPU-hours."]}}